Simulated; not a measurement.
{"formula": "KLiMoO4·H2O", "space_group": "Pbca", "property": "relaxed structure and formation energy", "method": {"name": "r²SCAN", "program": "dft", "known_error": "On oxides and halides in our tests, it missed measured formation enthalpies by 0.07 eV per atom and volumes by 1% on average. Its competing phases and elements may have used any of our builds. Put on one zero, their energies agreed within 0.13 meV per atom in nine of ten, but about one magnetic run in fifty ended in another state."}, "notes": ["The hull is built from a list of measured and predicted phases of these elements, in the same method. Most of those were relaxed by a learned potential and then loosely by DFT, which in a few left the potential's cell as it was.", "In our tests the cohesive energies of 22 transition metals missed by 0.4 eV per atom on average, and a compound carries its elements' errors in proportion.", "The formation energy leaves out zero-point energy, which matters with so much hydrogen.", "A label such as O1 counts that element's sites, in the structure's order.", "The formation energy is relative to bcc K, bcc Li, bcc Mo, O₂ molecules and H₂ molecules.", "In a wide-gap oxide of Ti, V, Nb, Ta, Mo or W, the gap in r²SCAN is typically 0 to 15% below the measured edge of absorption, by our tests."], "values": {"formation_energy_eV_per_atom": -1.938, "energy_above_hull_meV_per_atom": 0, "cohesive_energy_eV_per_atom": 4.63, "band_gap_eV": 4.96, "gap_is_direct": false, "least_direct_gap_eV": 4.99, "density_g_per_cm3": 2.85, "volume_Å3_per_atom": 13.04, "magnetic_order": "none", "dimensions_of_bonding": 3, "is_polar": false, "nearest_neighbours_Å": {"O–H": 0.98, "Mo–O": 1.74, "Li–O": 1.9, "K–O": 2.78}, "neighbours": {"K": "8 O at 2.78 to 3.05 Å [1 more O at 3.63 Å]", "Li": "4 O at 1.90 to 1.97 Å [LiO₄ tetrahedron, angles 102 to 117°]", "Mo": "4 O (1 at 1.74, 1 at 1.77 and 2 at 1.78 Å) [MoO₄ tetrahedron]", "O1": "1 Mo at 1.74 Å and 2 K at 2.80 and 2.83 Å", "O2 and O5": "1 H at 1.66 to 1.75 Å (bonded to another atom), 1 Mo at 1.78 Å, 1 Li at 1.90 to 1.94 Å and 1 K at 2.84 to 3.05 Å", "O3": "1 Mo at 1.77 Å, 1 Li at 1.91 Å and 2 K at 2.78 and 3.04 Å", "O4": "2 H at 0.98 and 0.99 Å (104° apart), 1 Li at 1.97 Å and 2 K at 2.96 and 2.99 Å", "H1 and H2": "1 O at 0.98 to 0.99 Å, facing 1 O at 1.66 to 1.75 Å (O–H···O 173 to 176°)"}, "shortest_distances_of_other_pairs_Å": {"K–Li": 3.17, "Li–Mo": 3.31, "K–Mo": 3.72, "K–K": 4.0}, "lowest_mixture_of_other_formulas": [{"formula": "KLiMoO4", "space_group": "Cc", "share_of_atoms": 0.7, "formation_energy_eV_per_atom": -2.307, "structure_is_from": "OQMD"}, {"formula": "H2O", "space_group": "Cmc2_1", "share_of_atoms": 0.3, "formation_energy_eV_per_atom": -1.045, "structure_is_from": "the Materials Project"}], "energy_above_that_mixture_meV_per_atom": -10}, "measured": ["The calculation began from the structure of COD 8107151 (doi:10.1515/ncrs-2016-0141).", "Measured: volume 13.18 Å³/atom (293 K, diffraction)."], "structure": {"cell": {"a": 7.675, "b": 12.818, "c": 10.601}, "sites": [["K", "8c", 0.1874, 0.133, 0.1969], ["Li", "8c", 0.0127, 0.1766, 0.9314], ["Mo", "8c", 0.0632, 0.6243, 0.8696], ["O", "8c", 0.0327, 0.005, 0.6681], ["O", "8c", 0.0659, 0.1944, 0.5192], ["O", "8c", 0.0809, 0.7027, 0.7324], ["O", "8c", 0.139, 0.6048, 0.447], ["O", "8c", 0.226, 0.1011, 0.9337], ["H", "8c", 0.1611, 0.5293, 0.4436], ["H", "8c", 0.2521, 0.6352, 0.4729]], "relaxed_in": "r²SCAN", "before_relaxation": {"source": "a measured one from the Crystallography Open Database", "space_group": "Pbca", "cell": {"a": 7.742, "b": 12.845, "c": 10.606}, "sites": [["K", "8c", 0.1922, 0.1315, 0.1969], ["Li", "8c", 0.0155, 0.1778, 0.9297], ["Mo", "8c", 0.0622, 0.6258, 0.869], ["O", "8c", 0.0301, 0.0067, 0.6703], ["O", "8c", 0.0667, 0.193, 0.519], ["O", "8c", 0.0774, 0.7057, 0.7338], ["O", "8c", 0.1357, 0.6031, 0.4505], ["O", "8c", 0.2292, 0.1035, 0.9329], ["H", "8c", 0.063, 0.623, 0.376], ["H", "8c", 0.231, 0.624, 0.478]]}}, "notes_on_the_results": {"notes": ["DFT reaches this structure both by itself and after a learned potential has taken the relaxation's first steps. No distortion of lower symmetry was looked for, except any that an order of spins or orbitals brings, so the crystal may be unstable against one.", "Through its 4 O, Li shares corners with 3 Mo. Through its 4 O, Mo shares corners with 3 Li. That count leaves out K.", "No moments survive from a start with parallel spins.", "The band gap is indirect, from Γ to a point near k = (0.41, 0, 0). The least direct gap lies at a point near k = (0.3, 0, 0). Here k is in the reciprocal axes of the conventional cell."]}, "run_times": {"relaxation_and_ground_state": ["The learned potential PET-MAD, first guess at the structure, which DFT may not use (80 atoms): 31 s on 4 vCPUs (Intel Xeon).", "r²SCAN single point, 3 runs (80 atoms): from 22 s (12 k-points, spin-polarised) to 24 s (54 k-points) on 16 vCPUs, summing to 70 s.", "r²SCAN relaxation, 2 runs (80 atoms): 25 s (12 k-points, 6 steps) and 41 s (8 k-points, 15 steps) on 16 vCPUs (AMD EPYC).", "r²SCAN single point with band energies, 3 runs (80 atoms, 12 k-points): from 14 s (bands at 7 k-points) to 40 s (bands at 28 k-points) on 16 vCPUs (AMD EPYC), summing to 82 s.", "Together these used 60 vCPU-minutes."]}}